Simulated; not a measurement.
{"formula": "Ba2Ag2CoO2Se2", "space_group": "I4/mmm", "property": "vacancy", "of": {"defect": "Ba vacancy", "charge": 0}, "method": {"name": "r²SCAN supercell, relaxed in a fixed cell", "program": "dft", "known_error": "In 25 pure metals the vacancy's energy was 0.3 eV from the measured one on average and up to 1.1 eV off, and five vacancies other than O's in compounds with a gap were 0.2 to 1.1 eV too low; no alloy or metallic compound was checked, and of magnetic compounds only two oxides, whose O vacancies were 0.3 and 0.9 eV too high."}, "notes": ["Only the neutral defect was calculated, though in a crystal with a gap a charged one may cost less.", "The remaining notes are on the crystal's structure and ground state.", "r²SCAN can choose the wrong magnetic order, or give one to a crystal that really has none."], "caution": "The crystal's structure or ground state is in some doubt; see the notes after the results.", "values": {"formation_energy_with_its_atom_put_in_its_element_eV": null, "element_as": null, "change_of_net_moment_muB": null}, "structure": {"cell": {"a": 4.202, "c": 20.323}, "sites": [["Ag", "4d", 0, 0.5, 0.25], ["Ba", "4e", 0, 0, 0.4134], ["Co", "2a", 0, 0, 0], ["O", "4c", 0, 0.5, 0], ["Se", "4e", 0, 0, 0.1616]], "relaxed_in": "r²SCAN", "starting_structure": "a measured one from the Crystallography Open Database"}, "ground_state": {"method": "r²SCAN", "program": "dft", "energy_above_hull_meV_per_atom": 62, "magnetic_order": "antiferromagnetic"}, "notes_on_the_results": {"notes": ["Its energy isn't settled. Of the 50 atoms over 5.0 Å away, it moves 1 by more than the 0.5 Å that is allowed. The largest such move is O's 0.56 Å, so the supercell may be too small for it, or the crystal unstable. The crystal itself has a lower form, into which the defect lets it relax. With the atom put back, the supercell of 72 atoms relaxes to 6 meV per atom under the crystal, or 0.43 eV in all. There O has moved furthest, by 0.38 Å, and to within 0.1 Å the space group is P1. In a supercell of 72 atoms that repeats every 11.9 Å, the calculation gave 5.11 eV for the vacancy, against bcc Ba (space group Im-3m). The vacancy is set against the supercell relaxed without it, which lies 0.43 eV under the undistorted crystal. A lone vacancy's energy in this crystal may be very different, so nothing here counts as a value. A learned potential (PET-OMat) gave DFT its first guess. Three further starting structures for DFT had a new bond between two of the vacancy's anions. One of those gave the lowest form, though those anions moved apart again. Its lead over the other forms may include the crystal's own gain.", "The remaining notes are on the crystal's structure and ground state.", "Without a U, the gap in r²SCAN of a compound with moments on an open d shell can be several times too narrow."]}, "run_times": {"this_property": ["The learned potential PET-OMat, relaxations of a supercell with a vacancy (71 atoms, 1 defect position): 31 s on 16 vCPUs (Intel Xeon).", "r²SCAN relaxation in a fixed cell, 6 runs (6 k-points, spin-polarised): from 4.7 min (71 atoms, 14 steps) to 19 min (71 atoms, 16 steps) on 16 vCPUs, summing to 65 min.", "r²SCAN single point, 5 runs (spin-polarised): from 3.0 min to 8.1 min (both of those: 71 atoms, 6 k-points) on 16 vCPUs (Intel Xeon), summing to 27 min.", "r²SCAN single point, 2 runs (18 atoms, spin-polarised): 91 s (60 k-points) and 2.4 min (24 k-points) on 4 vCPUs (Intel Xeon).", "Together these used 25 vCPU-hours.", "Its runs, timed or not, include those on the perfect crystal, but not any shared ones behind its element's energy."]}}